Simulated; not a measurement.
{"formula": "Ba2TeSe", "space_group": "Pmmn", "property": "band gap under pressure", "method": {"name": "r²SCAN+rVV10, from cells of slightly less and more volume with the shape and atoms relaxed, at 0 K", "program": "dft", "known_error": "In our tests of r²SCAN on nine mostly stiff crystals without moments, the gap's dE/d ln V was on average 1.0 eV from the measured one and its dE/dP 7 meV per GPa, though a soft crystal's error per GPa can be many times that."}, "notes": ["The slopes leave out spin–orbit coupling, which can change them.", "The remaining notes are on the crystal's structure and ground state.", "The gap in r²SCAN+rVV10 is typically 20 to 30% too narrow, by our tests.", "With spin–orbit coupling a gap in r²SCAN+rVV10 is usually too narrow, so it needn't be nearer the real one than the gap without."], "values": {"gap_slope_with_pressure_meV_per_GPa": -52.1, "gap_slope_with_log_volume_eV": 1.88, "least_direct_gap_slope_with_log_volume_eV": 1.88, "hydrostatic_bulk_modulus_GPa": 36.0}, "structure": {"origin_choice": 2, "cell": {"a": 4.797, "b": 6.838, "c": 9.653}, "sites": [["Ba", "2a", 0.25, 0.25, 0.1131], ["Ba", "2a", 0.25, 0.25, 0.6384], ["Te", "2b", 0.25, 0.75, 0.6262], ["Se", "2b", 0.25, 0.75, 0.1215]], "relaxed_in": "r²SCAN+rVV10", "starting_structure": "a calculated one from the Open Quantum Materials Database"}, "ground_state": {"method": "r²SCAN+rVV10", "program": "dft", "energy_above_hull_meV_per_atom": 16, "band_gap_eV": 1.97, "band_gap_with_spin_orbit_eV": 1.75, "magnetic_order": "none"}, "notes_on_the_results": {"notes": ["With 2% less and more volume (steps of 0.02 in ln V), and the shape and atoms relaxed, the pressure changes by +0.75 and −0.69 GPa, which is a bulk modulus of 36.0 GPa. Each 1% of volume changes a by 0.33%, b by 0.35% and c by 0.33%.", "The r²SCAN+rVV10 gap changes by −38 meV when squeezed and by +37 meV when stretched, so dE/d ln V is 1.88 eV and dE/dP is −52.1 meV per GPa.", "The least direct gap changes by −38 meV when squeezed and by +37 meV when stretched, so its dE/d ln V is 1.88 eV and its dE/dP is −52.1 meV per GPa."]}, "run_times": {"this_property": ["r²SCAN+rVV10 relaxation in a fixed cell, 6 runs (8 atoms, 120 k-points): from 6 s (1 step) to 23 s (3 steps) on 16 vCPUs (Intel Xeon), summing to 81 s.", "r²SCAN+rVV10 single point with band energies, 3 runs (8 atoms, 36 k-points): from 22 s (bands at 39 k-points) to 24 s (bands at 50 k-points) on 4 vCPUs (Intel Xeon), summing to 68 s.", "Together these used 26 vCPU-minutes."]}}